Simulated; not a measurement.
{"formula": "ZnSnSb2", "space_group": "I-42d", "property": "relaxed structure and ground state", "method": {"name": "LDA", "program": "dft", "in_general": "The crystal is relaxed with density functional theory in a plane-wave PAW code, using LDA, the local density approximation, with spin. DFT starts from a learned potential's guess (PET-MAD or PET-OMat) where that lies near the starting structure, and from the starting structure too where the guess goes far. A few collinear magnetic orders are tried wherever a moment survives, and the relaxation keeps the starting symmetry unless such an order lowers it. All this is at 0 K, for perfectly ordered crystals, without zero-point energy, spin–orbit coupling, a Hubbard U or long-range dispersion forces.", "caveats": ["Its PAW files were made for PBE, and in tests two programs' LDA formation energies typically differed by 0.01 eV per atom, and by 0.02 in oxides."]}, "values": {"volume_Å3_per_atom": 30.08, "density_g_per_cm3": 5.9, "formation_energy_eV_per_atom": -0.015, "band_gap_eV": 0.0, "magnetic_order": "none"}, "structure": {"cell": {"a": 6.209, "c": 12.484}, "sites": [["Zn", "4a", 0, 0, 0], ["Sn", "4b", 0, 0, 0.5], ["Sb", "8d", 0.2207, 0.25, 0.125]], "relaxed_in": "LDA", "starting_structure": "a calculated one from the Materials Project", "before_relaxation": {"space_group": "I-42d", "cell": {"a": 6.312, "c": 12.686}, "sites": [["Zn", "4a", 0, 0, 0], ["Sn", "4b", 0, 0, 0.5], ["Sb", "8d", 0.2242, 0.25, 0.125]]}}, "notes_on_the_results": {"notes": ["Relaxed ZnSnSb₂: space group I-42d, 8 atoms in the primitive cell, 30.08 Å³ per atom, 5.90 g/cm³", "Neighbours: Zn has 4 Sb at 2.59 Å [tetrahedron]. Sn has 4 Sb at 2.80 Å [tetrahedron]. Sb has 2 Zn at 2.59 Å and 2 Sn at 2.80 Å.", "Formation energy: −0.015 eV per atom, from hcp Zn (space group P6_3/mmc), white Sn (space group I4_1/amd; LDA puts this form 18 meV per atom lower than grey Sn) and rhombohedral Sb (space group R-3m).", "Magnetism: no moments survive from a start with parallel spins.", "Band gap (LDA): none, or under 0.05 eV, as the valence and conduction bands touch or nearly do. The density of states at the Fermi level, averaged over about 0.1 eV, is under 0.02 per eV per atom."]}, "run_times": {"this_calculation": ["LDA single point, 4 runs (8 atoms): from 5 s (147 k-points, light settings) to 28 s (36 k-points, spin-polarised) on 4 vCPUs, summing to 70 s.", "LDA relaxation (8 atoms, 144 k-points, 4 steps): 28 s on 4 vCPUs (AMD EPYC).", "LDA single point with band energies, 2 runs (8 atoms, 200 k-points): 12 s (bands at 10 k-points) and 26 s (bands at 99 k-points) on 4 vCPUs (AMD EPYC).", "LDA single point with band energies (8 atoms, 200 k-points, bands at 301 k-points): 20 s on 16 vCPUs (AMD EPYC).", "Together these used 14 vCPU-minutes."]}}